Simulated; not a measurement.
{"series": "Sn in place of Si at the dislocations of 4H-SiC", "what_changes": "the dislocation", "about": "These values are gathered from the members' own records, and the series may have further members that aren't given here. A pair of members is compared in the methods that have both. The methods disagree on it if two put it in opposite orders, each by more than any stated margin, and it's otherwise too close to tell if one is within that margin. Signs are counted likewise. A percentage is null where the mean size is within the margin. Agreement between methods doesn't show that they're right.", "quantities": [{"quantity": "the binding energy at the best place found, with the Fermi level at mid-gap unless a note says otherwise, in eV (positive for attraction)", "methods_and_checks": ["Plane-wave PAW DFT, on periodic arrays of dislocations 1 to 4 nm apart. r²SCAN relaxed the structures, and the other methods are single points. This kind of calculation missed its small check against measurements. In Si, r²SCAN binds neutral O 44% and neutral B 90% more strongly than measured, and neutral Au 53% more weakly, though measurements average over sites. A weaker check of sites, mostly against images of nitride alloys, passed with 9 of 10: in eight cases in GaN, AlN and diamond (four from one experiment) r²SCAN puts the solute on the observed side of the core, as its size alone would, and in GaN it picks the dislocation that gathers more Al, but not the one that gathers more Mg. Binding energies in other hosts, and the charge levels, are unchecked."], "members": [{"member": "basal 30° Shockley partial (C core)", "r²SCAN": 0.79, "HSE06": 0.78, "dielectric-dependent r²SCAN hybrid": 0.79}, {"member": "basal 30° Shockley partial (Si core)", "r²SCAN": 0.62, "HSE06": 0.6, "dielectric-dependent r²SCAN hybrid": 0.63}, {"member": "basal 90° Shockley partial (C core; double period)", "r²SCAN": 0.98, "HSE06": 0.96, "dielectric-dependent r²SCAN hybrid": 1.0}, {"member": "basal 90° Shockley partial (C core; single period)", "note": "Its record lists doubts.", "r²SCAN": 0.91, "HSE06": 0.89, "dielectric-dependent r²SCAN hybrid": 0.92}, {"member": "basal 90° Shockley partial (Si core; double period)", "r²SCAN": 0.95, "HSE06": 0.92, "dielectric-dependent r²SCAN hybrid": 0.97}, {"member": "basal 90° Shockley partial (Si core; single period)", "r²SCAN": 0.81, "HSE06": 0.79, "dielectric-dependent r²SCAN hybrid": 0.83}, {"member": "Frank partial of vacancy type (C core)", "r²SCAN": 1.44, "HSE06": 1.41, "dielectric-dependent r²SCAN hybrid": 1.44}, {"member": "Frank partial of vacancy type (Si core)", "r²SCAN": 1.38, "HSE06": 1.36, "dielectric-dependent r²SCAN hybrid": 1.39}, {"member": "threading edge (a-type) dislocation", "note": "In r²SCAN the clean cell would itself take up charge at that Fermi level, so the neutral line isn't the true reference there. Its record lists other doubts.", "r²SCAN": 2.47, "HSE06": 2.4, "dielectric-dependent r²SCAN hybrid": 2.37}], "agreement": {"margin": 0.03, "all methods": {"on_each_member's_sign": {"agree": 9, "disagree": 0}, "on_each_pair's_order": {"agree": 33, "disagree": 0, "too_close_to_tell": 3}}, "HSE06 against r²SCAN": {"on_each_member's_sign": {"agree": 9, "disagree": 0}, "on_each_pair's_order": {"agree": 33, "disagree": 0, "too_close_to_tell": 3}, "mean_difference": -0.0267, "mean_absolute_difference_as_percent_of_the_mean_size": 2.3, "mean_absolute_difference_in_changes_between_members_as_percent_of_their_mean_size": 2.7}, "dielectric-dependent r²SCAN hybrid against r²SCAN": {"on_each_member's_sign": {"agree": 9, "disagree": 0}, "on_each_pair's_order": {"agree": 34, "disagree": 0, "too_close_to_tell": 2}, "mean_difference": -0.00111, "mean_absolute_difference_as_percent_of_the_mean_size": 1.8, "mean_absolute_difference_in_changes_between_members_as_percent_of_their_mean_size": 5.5}}}]}